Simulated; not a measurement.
{"formula": "HfVF6", "space_group": "Fm-3m", "property": "electric field gradients and quadrupole couplings", "method": {"name": "r²SCAN+U (U = 1 eV on V)", "program": "dft", "known_error": "In our tests on 74 crystals, none a known magnet or with a U, 83 quadrupole couplings lay typically 10% from the measured ones, but small ones can be far off, and in four salts with nearly degenerate d orbitals Fe's Mössbauer splittings were mostly 1.6 to 3 times too large."}, "notes": ["The gradients are for atoms at rest. Vzz is the tensor's principal value of largest size. A coupling is the size of eQVzz/h, for the isotope's tabulated quadrupole moment Q (Stone, IAEA, INDC(NDS)-0833, 2021).", "Spin–orbit coupling is left out, which can move the gradients at and beside Hf. In our tests it moved some heavy elements' by next to nothing, and Bi's in Bi₂Se₃ by over half.", "The gradients are those of the magnetic state, whose order, uneven filling of the orbitals or slight distortion can give a site a gradient or an asymmetry that the structure's symmetry forbids. Where it makes a site's atoms differ, the largest is given. An NQR line leaves out the hyperfine field of that order, which would split it.", "The remaining notes are on the crystal's structure and ground state.", "In our tests on five chlorides and bromides, the gap in r²SCAN with a U was up to 1.5 eV too narrow. We have tested no fluoride, whose gap may be several eV too narrow.", "r²SCAN+U can choose the wrong magnetic order, or give one to a crystal that really has none."], "structure": {"cell": {"a": 8.143}, "sites": [["Hf", "4a", 0, 0, 0], ["V", "4b", 0.5, 0.5, 0.5], ["F", "24e", 0.2456, 0, 0]], "relaxed_in": "r²SCAN+U (U = 1 eV on V)", "starting_structure": "a measured one from the Crystallography Open Database"}, "values": {"sites": {"Hf": {"Vzz_1e21_V_per_m2": -0.019, "asymmetry": 0.0, "isotope": "177Hf", "quadrupole_coupling_size_MHz": 1.52, "highest_NQR_line_MHz": 0.327}, "V": {"Vzz_1e21_V_per_m2": 0.008, "asymmetry": 0.0, "isotope": "51V", "quadrupole_coupling_size_MHz": 0.01, "highest_NQR_line_MHz": 0.0021}, "F": {"Vzz_1e21_V_per_m2": 7.07, "asymmetry": 0.0, "Vzz_axis": "along ⟨100⟩ (along its bonds to Hf and V)"}}}, "ground_state": {"method": "r²SCAN+U", "program": "dft", "energy_above_hull_meV_per_atom": 0, "magnetic_order": "antiferromagnetic"}, "notes_on_the_results": {"notes": ["By Löwdin's projections, F's p orbital along the axis of Vzz holds 1.81 electrons, and the two across it 1.91 each on average. These counts move charge from anions to cations, so they compare only between sites with like neighbours, and to about 0.03 electron. So small an imbalance says little about the gradient."]}, "run_times": {"this_property": ["r²SCAN+U single point with electric field gradients (16 atoms, 216 k-points, spin-polarised): 20 s on 16 vCPUs (AMD EPYC).", "r²SCAN+U single point (16 atoms, 216 k-points, spin-polarised): 26 s on 16 vCPUs (Intel Xeon).", "Together these used 12 vCPU-minutes."]}}